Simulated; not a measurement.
{"film": "amorphous In–Ga–Zn oxide (In:Ga:Zn = 1:3:2)", "defect": "one H in an oxygen vacancy", "method": "Plane-wave PAW DFT in VASP 6.6.1, with the potentials In_d, Ga_d_GW, Zn, O and H, at 450 eV, in a periodic amorphous cell of about 72 metal atoms, made self-consistent at the one k-point (¼, ¼, ¼). Each run begins with a rough one in PBEsol, which in a charged cell gives a BRMIX warning, as it starts from neutral atoms. Every run is a single point at a structure that r²SCAN relaxed in our DFT code, in a cell that a learned potential had quenched. A defect's structure is a minimum from a search about one site. It needn't be the lowest there, nor its charge the stable one. The cell has one defect for about 100 O, and a uniform background cancels any charge. Its O are matched to the perfect film's by the least movement, which also names any vacant site, and a distance from the defect is from the nearest of that site and its H. r²SCAN and LAK are meta-GGAs, and HSE06 is a screened hybrid. A shift is a core electron's binding energy, as XPS sees it, less its element's mean in the perfect cell. An initial-state shift has no hole, and is that of the depth of r²SCAN's 1s level, for the metals too. A shift with the hole comes from the cost in total energy of taking an electron from one atom's O 1s, In 3d, Ga 2p or Zn 2p shell and out of the cell, while the valence electrons relax, without spin, and the atoms and the other core electrons are held. That cost less the 1s level's depth is set against its mean over eight O, or two atoms of that metal, drawn at random from the perfect cell, and the difference is added to the initial-state shift. A defect's cell is aligned with the perfect one on the levels of the half of the atoms that lie furthest from the defect. The atoms described are any hydroxyl's O, the nearest metal to any H on metal and, where electrons are trapped, the nearby metal or pair of metals whose spheres gain most s electrons in r²SCAN. Beside an H, those must also match the metals that hold the electrons in our DFT code. If that leaves no O or no metal, the most changed one is added, which is that within 4 Å whose 1s level the defect moves most, up or down. In, Ga and Zn count as bonded to O within 2.65, 2.35 and 2.5 Å, and to H within 2.45, 2.2 and 2.25, and H to O within 1.3. Sites with no such form, which can be most of them, give no value. Two sites that lead to one form count once, and a quantity is over those that have it in all its methods.", "film's_making": "The film is modelled by 8 cubic, periodic and stoichiometric cells of 168 atoms, with no surface and no hydrogen of their own. A learned potential cooled each from a melt, at 10 K/ps from 1,900 to 700 K, at no pressure. r²SCAN relaxed the cells to zero pressure, though a cube keeps a shear stress of about 1 GPa, and aged them: it put a vacancy (neutral, and +2) or a proton at each O, or a hydride beside each metal atom, relaxed, undid that and relaxed again, and kept any form that was over 0.04 eV lower with no O–O or metal–metal bond. A wider search can still find lower ones. A sputtered or ALD film isn't made so, and its structure may differ.", "known_errors": "An initial-state shift can have the wrong sign beside a defect: in our first 450 or so defects, r²SCAN's hole added 0.4 to 1.0 eV at a hydroxyl, and took 0.3 to 1.0 eV from a metal with trapped electrons, 0.2 ± 0.1 from a hydride's metal and 0.1 ± 0.2 from an O beside a vacancy. Beside a charged defect that was alone, with no free carriers, the shifts would be roughly 0.2 eV higher for each positive charge and lower for each negative one, which can be 100% of them, and that isn't added. The few drawn atoms leave the zero of the shifts with a hole unsure by about 0.04 eV, or 8% of a shift of 0.5 eV. In five defects' cells, a cutoff of 600 eV or four k-points moved r²SCAN's shifts by at most 0.01 eV, or 2% of their mean size. Between gases, such shifts were within about 5% of those of PySCF with all electrons, though each metal had only two or three gases. No larger cell was tried, and no second code has repeated a film.", "lab_check": "Against hydroxyls' measured O 1s shifts in eight crystalline hydroxides and oxyhydroxides, r²SCAN's were 14% (0.16 eV) off on average, mostly too small, which passes our bar of 25%. LAK's and HSE06's were 12% off. In amorphous InGaZnO₄, ZnGa₂O₄ and ZnAl₂O₄, seven separations of O 1s from a metal's line, less the same in that metal's own oxide, were 92% (0.23 eV) off in r²SCAN, which misses that bar, though the sources themselves scatter by 0.1 to 0.3 eV. The shifts of metal–metal bonds in GaSe and InSe had the right sign and were 33% too small, but are too few for a test. No shift at a vacancy or a hydride was checked.", "summary_of": "XPS shifts", "density_g/cm³": 5.48, "cells": 8, "the Ga 2p shift of a metal with a share of the trapped electrons at charge −1 (with two electrons trapped on metals), with the hole, in eV": {"values": 22, "how_many_of_those_are_of_a_form_that": {"leaves a lasting rearrangement of the film": 3, "is of a sort that in HSE06 is almost never as stable as charge +1, except in Ga-rich films with no In": 22, "lies over another that a wider search found at its site": 7, "is shallow in r²SCAN, and may ionise in a larger cell": 4, "relaxes to another structure in HSE06": 1}, "mean": {"r²SCAN": -0.52, "LAK": -0.55, "HSE06": -0.56}, "standard_deviation": {"r²SCAN": 0.3, "LAK": 0.33, "HSE06": 0.33}, "least": {"r²SCAN": -1.29, "LAK": -1.36, "HSE06": -1.42}, "most": {"r²SCAN": 0.08, "LAK": 0.09, "HSE06": 0.08}}, "the Ga 2p shift of the nearest metal to an H on metal at charge +1, with the hole, in eV": {"values": 18, "how_many_of_those_are_of_a_form_that": {"lies over another that a wider search found at its site": 2, "leaves a lasting rearrangement of the film": 1}, "mean": {"r²SCAN": 0.34, "LAK": 0.34, "HSE06": 0.36}, "standard_deviation": {"r²SCAN": 0.26, "LAK": 0.26, "HSE06": 0.28}, "least": {"r²SCAN": -0.02, "LAK": -0.04, "HSE06": -0.03}, "most": {"r²SCAN": 0.75, "LAK": 0.8, "HSE06": 0.81}, "mean_by_the_atom's_neighbours,_or_for_a_hydroxyl's_H_by_its_O's": {"3 O and 1 H (14 values)": {"r²SCAN": 0.34, "LAK": 0.34, "HSE06": 0.36}, "4 O and 1 H (4 values)": {"r²SCAN": 0.33, "LAK": 0.36, "HSE06": 0.35}}}, "the Ga 2p shift of the nearest metal to an H on metal at charge −1 (with two electrons trapped on metals), with the hole, in eV": {"values": 15, "how_many_of_those_are_of_a_form_that": {"leaves a lasting rearrangement of the film": 4, "is of a sort that in HSE06 is almost never as stable as charge +1, except in Ga-rich films with no In": 15, "is shallow in r²SCAN, and may ionise in a larger cell": 6, "lies over another that a wider search found at its site": 5}, "mean": {"r²SCAN": -0.15, "LAK": -0.16, "HSE06": -0.17}, "standard_deviation": {"r²SCAN": 0.2, "LAK": 0.21, "HSE06": 0.22}, "least": {"r²SCAN": -0.46, "LAK": -0.5, "HSE06": -0.52}, "most": {"r²SCAN": 0.16, "LAK": 0.17, "HSE06": 0.19}, "mean_by_the_atom's_neighbours,_or_for_a_hydroxyl's_H_by_its_O's": {"3 O and 1 H (11 values)": {"r²SCAN": -0.19, "LAK": -0.21, "HSE06": -0.21}, "4 O and 1 H (4 values)": {"r²SCAN": -0.04, "LAK": -0.03, "HSE06": -0.05}}}, "the In 3d shift of a metal with a share of the trapped electrons at charge −1 (with two electrons trapped on metals), with the hole, in eV": {"values": 13, "how_many_of_those_are_of_a_form_that": {"leaves a lasting rearrangement of the film": 4, "is of a sort that in HSE06 is almost never as stable as charge +1, except in Ga-rich films with no In": 13, "lies over another that a wider search found at its site": 3, "is shallow in r²SCAN, and may ionise in a larger cell": 4}, "mean": {"r²SCAN": -0.5, "LAK": -0.48, "HSE06": -0.56}, "standard_deviation": {"r²SCAN": 0.27, "LAK": 0.27, "HSE06": 0.31}, "least": {"r²SCAN": -1.0, "LAK": -0.95, "HSE06": -1.1}, "most": {"r²SCAN": -0.18, "LAK": -0.16, "HSE06": -0.2}, "mean_by_the_atom's_neighbours,_or_for_a_hydroxyl's_H_by_its_O's": {"3 O (5 values)": {"r²SCAN": -0.56, "LAK": -0.55, "HSE06": -0.62}, "4 O (8 values)": {"r²SCAN": -0.46, "LAK": -0.44, "HSE06": -0.52}}}, "the O 1s shift of the most changed O within 4 Å at charge +1, with the hole, in eV": {"values": 24, "how_many_of_those_are_of_a_form_that": {"lies over another that a wider search found at its site": 2, "leaves a lasting rearrangement of the film": 1}, "mean": {"r²SCAN": 0.32, "LAK": 0.33, "HSE06": 0.34}, "standard_deviation": {"r²SCAN": 0.5, "LAK": 0.51, "HSE06": 0.52}, "least": {"r²SCAN": -0.88, "LAK": -0.87, "HSE06": -0.9}, "most": {"r²SCAN": 1.13, "LAK": 1.15, "HSE06": 1.19}, "mean_by_the_atom's_neighbours,_or_for_a_hydroxyl's_H_by_its_O's": {"Ga2Zn (6 values)": {"r²SCAN": 0.13, "LAK": 0.13, "HSE06": 0.13}, "Ga3 (3 values)": {"r²SCAN": 0.65, "LAK": 0.67, "HSE06": 0.69}, "InGa2 (3 values)": {"r²SCAN": 0.45, "LAK": 0.48, "HSE06": 0.49}, "InGa2Zn (3 values)": {"r²SCAN": 0.44, "LAK": 0.45, "HSE06": 0.46}}}, "the O 1s shift of the most changed O within 4 Å at charge −1 (with two electrons trapped on metals), with the hole, in eV": {"values": 26, "how_many_of_those_are_of_a_form_that": {"leaves a lasting rearrangement of the film": 5, "is of a sort that in HSE06 is almost never as stable as charge +1, except in Ga-rich films with no In": 26, "lies over another that a wider search found at its site": 8, "is shallow in r²SCAN, and may ionise in a larger cell": 8, "relaxes to another structure in HSE06": 1}, "mean": {"r²SCAN": -0.41, "LAK": -0.42, "HSE06": -0.43}, "standard_deviation": {"r²SCAN": 0.42, "LAK": 0.43, "HSE06": 0.43}, "least": {"r²SCAN": -1.13, "LAK": -1.19, "HSE06": -1.21}, "most": {"r²SCAN": 0.42, "LAK": 0.41, "HSE06": 0.41}, "mean_by_the_atom's_neighbours,_or_for_a_hydroxyl's_H_by_its_O's": {"Ga2Zn (7 values)": {"r²SCAN": -0.23, "LAK": -0.24, "HSE06": -0.25}, "GaZn2 (3 values)": {"r²SCAN": -0.65, "LAK": -0.68, "HSE06": -0.69}, "InGa2 (3 values)": {"r²SCAN": -0.29, "LAK": -0.3, "HSE06": -0.3}, "InGaZn (3 values)": {"r²SCAN": -0.58, "LAK": -0.59, "HSE06": -0.6}}}, "the Zn 2p shift of a metal with a share of the trapped electrons at charge −1 (with two electrons trapped on metals), with the hole, in eV": {"values": 11, "how_many_of_those_are_of_a_form_that": {"lies over another that a wider search found at its site": 5, "is of a sort that in HSE06 is almost never as stable as charge +1, except in Ga-rich films with no In": 11, "is shallow in r²SCAN, and may ionise in a larger cell": 5, "leaves a lasting rearrangement of the film": 1}, "mean": {"r²SCAN": -0.14, "LAK": -0.22, "HSE06": -0.22}, "standard_deviation": {"r²SCAN": 0.44, "LAK": 0.45, "HSE06": 0.47}, "least": {"r²SCAN": -0.83, "LAK": -0.91, "HSE06": -0.98}, "most": {"r²SCAN": 0.41, "LAK": 0.38, "HSE06": 0.35}, "mean_by_the_atom's_neighbours,_or_for_a_hydroxyl's_H_by_its_O's": {"2 O (3 values)": {"r²SCAN": 0.38, "LAK": 0.31, "HSE06": 0.33}, "3 O (8 values)": {"r²SCAN": -0.34, "LAK": -0.41, "HSE06": -0.42}}}, "the Zn 2p shift of the nearest metal to an H on metal at charge +1, with the hole, in eV": {"values": 4, "mean": {"r²SCAN": 0.36, "LAK": 0.33, "HSE06": 0.36}, "standard_deviation": {"r²SCAN": 0.16, "LAK": 0.16, "HSE06": 0.15}, "least": {"r²SCAN": 0.19, "LAK": 0.16, "HSE06": 0.22}, "most": {"r²SCAN": 0.58, "LAK": 0.54, "HSE06": 0.56}}, "the Zn 2p shift of the nearest metal to an H on metal at charge −1 (with two electrons trapped on metals), with the hole, in eV": {"values": 9, "how_many_of_those_are_of_a_form_that": {"lies over another that a wider search found at its site": 2, "is of a sort that in HSE06 is almost never as stable as charge +1, except in Ga-rich films with no In": 9, "leaves a lasting rearrangement of the film": 1, "relaxes to another structure in HSE06": 1, "is shallow in r²SCAN, and may ionise in a larger cell": 2}, "mean": {"r²SCAN": -0.01, "LAK": -0.04, "HSE06": -0.03}, "standard_deviation": {"r²SCAN": 0.26, "LAK": 0.26, "HSE06": 0.26}, "least": {"r²SCAN": -0.33, "LAK": -0.45, "HSE06": -0.38}, "most": {"r²SCAN": 0.44, "LAK": 0.38, "HSE06": 0.41}}, "the change from the perfect film in the mean initial-state shift of the O within 4 Å of the defect at charge +1, in eV": {"values": 24, "how_many_of_those_are_of_a_form_that": {"lies over another that a wider search found at its site": 2, "leaves a lasting rearrangement of the film": 1}, "mean": {"r²SCAN": 0.12}, "standard_deviation": {"r²SCAN": 0.12}, "least": {"r²SCAN": -0.18}, "most": {"r²SCAN": 0.3}}, "the change from the perfect film in the mean initial-state shift of the O within 4 Å of the defect at charge −1 (with two electrons trapped on metals), in eV": {"values": 26, "how_many_of_those_are_of_a_form_that": {"leaves a lasting rearrangement of the film": 5, "is of a sort that in HSE06 is almost never as stable as charge +1, except in Ga-rich films with no In": 26, "lies over another that a wider search found at its site": 8, "is shallow in r²SCAN, and may ionise in a larger cell": 8, "relaxes to another structure in HSE06": 1}, "mean": {"r²SCAN": -0.11}, "standard_deviation": {"r²SCAN": 0.1}, "least": {"r²SCAN": -0.38}, "most": {"r²SCAN": 0.09}}, "the change from the perfect film in the number of the cell's O with an initial-state shift of over +0.8 eV at charge +1": {"values": 24, "how_many_of_those_are_of_a_form_that": {"lies over another that a wider search found at its site": 2, "leaves a lasting rearrangement of the film": 1}, "mean": {"r²SCAN": 0.83}, "standard_deviation": {"r²SCAN": 1.05}, "least": {"r²SCAN": -1.0}, "most": {"r²SCAN": 4.0}}, "the change from the perfect film in the number of the cell's O with an initial-state shift of over +0.8 eV at charge −1 (with two electrons trapped on metals)": {"values": 26, "how_many_of_those_are_of_a_form_that": {"leaves a lasting rearrangement of the film": 5, "is of a sort that in HSE06 is almost never as stable as charge +1, except in Ga-rich films with no In": 26, "lies over another that a wider search found at its site": 8, "is shallow in r²SCAN, and may ionise in a larger cell": 8, "relaxes to another structure in HSE06": 1}, "mean": {"r²SCAN": 0.15}, "standard_deviation": {"r²SCAN": 1.19}, "least": {"r²SCAN": -2.0}, "most": {"r²SCAN": 2.0}}}